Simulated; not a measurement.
{"formula": "C6H24F6N2O2Sn", "space_group": "C2/m", "property": "spin–orbit splittings at the band edges", "method": {"name": "r²SCAN with spin–orbit coupling", "program": "dft", "known_error": "In our tests on 11 semiconductors with no atom heavier than tellurium, r²SCAN's split-off energies were typically 5% under the measured ones (in Carrier and Wei, arXiv:cond-mat/0403409), while its gaps are usually too narrow, and its spin splittings have had only one test against measurement (Sakano et al., arXiv:1205.3005)."}, "notes": ["The bands, and so the gap, were made self-consistent with spin–orbit coupling, with no atom moved.", "The crystal has an inversion, which with time reversal keeps every level twofold, so no band's spins are split.", "Coordinates of k are in the reciprocal axes of the conventional cell.", "The remaining notes are on the crystal's structure and ground state.", "In a crystal of molecules, the gap in r²SCAN+rVV10 was typically 35 to 45% narrower than by G₀W₀ in our tests."], "structure": {"cell": {"a": 14.561, "b": 7.235, "c": 7.757, "beta": 119.1}, "sites": [["N", "4i", 0.2357, 0, 0.7201], ["H", "4i", 0.2094, 0, 0.9643], ["H", "4i", 0.3024, 0, 0.7011], ["H", "8j", 0.0398, 0.3923, 0.2421], ["H", "8j", 0.1072, 0.1751, 0.6526], ["H", "8j", 0.1471, 0.1611, 0.4683], ["H", "8j", 0.1762, 0.377, 0.0013], ["H", "8j", 0.2243, 0.2897, 0.6892], ["Sn", "2a", 0, 0, 0], ["C", "4i", 0.2758, 0, 0.9364], ["C", "8j", 0.1739, 0.1696, 0.6255], ["O", "4i", 0.416, 0, 0.6957], ["F", "4i", 0.1483, 0, 0.2049], ["F", "8j", 0.0309, 0.1929, 0.8543]], "relaxed_in": "r²SCAN+rVV10", "starting_structure": "a calculated one from the Materials Project"}, "values": {"r²SCAN_gap_without_the_coupling_eV": 5.91, "r²SCAN_gap_with_the_coupling_eV": 5.91, "valence_top_at": "near k = (0.04, 0.29, 0)", "conduction_bottom_at": "Γ", "valence_spin_splitting_meV": 0, "valence_spin_splitting_coefficient_α_eV_Å": 0, "conduction_spin_splitting_meV": 0, "conduction_spin_splitting_coefficient_α_eV_Å": 0}, "ground_state": {"method": "r²SCAN+rVV10", "program": "dft", "energy_above_hull_meV_per_atom": 72, "magnetic_order": "none"}, "notes_on_the_results": {"notes": ["Without the coupling, neither edge is a threefold level that lies clear of the other bands, so no split-off energy is given."]}, "run_times": {"this_property": ["r²SCAN single point (41 atoms, 30 k-points): 20 s on 4 vCPUs (Intel Xeon).", "r²SCAN single point (41 atoms, 120 k-points): 7 s on 16 vCPUs (AMD EPYC).", "r²SCAN single point with band energies, 2 runs (41 atoms, 30 k-points): 4 s (bands at 14 k-points) and 8 s (bands at 76 k-points) on 16 vCPUs (AMD EPYC).", "r²SCAN+SOC single point with band energies (41 atoms, 30 k-points, with a search for the band edges over many further k-points): 31 s on 16 vCPUs (Intel Xeon).", "Together these used 15 vCPU-minutes."]}}